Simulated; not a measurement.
{"formula": "BaMoF5", "space_group": "P2_12_12_1", "property": "orbital make-up of the electronic states", "method": {"name": "r²SCAN+U (U = 2.7 eV on Mo), with Löwdin's projections of the states", "program": "our DFT code", "known_error": "In our tests on eleven compounds of Cr to Ni, VASP's U, which acts on other orbitals than our DFT code's, gave the d states 1 to 9 points more of the valence edge, in one made the lowest empty state another band's, and moved the d states' centre up by up to 0.4 eV and the anion's p down by up to 0.6 in the five where those were compared, while another choice of orbitals often changes a share by 10 to 60% of itself."}, "notes": ["Our DFT code projects the states on free atoms' orbitals, made orthogonal by Löwdin's method, and our own script averages over energy, so counts and shares are approximate.", "A shell's centre is the mean energy of the middle 80% of its filled states, over all its element's atoms, and its marks are the means around their 10% and 90% points. Its count includes its share of the bonds, so a formally empty shell has one too.", "What a shell has below the lowest energy that is counted, as in the 2s bands of N, O and F, is left out, so its count can be short.", "Energies are from the valence-band top, and states are counted down to −12 eV, or −17 for Ba 5p. A shell may have gaps between its marks, so its centre is a mean and needn't be a level. Weight in a distant band can pull a mark far out, and the centre too.", "The U lowers the filled states of the shell that it acts on and raises the empty ones, so these figures depend on its size.", "The shares of the highest filled and the lowest empty state are means over any states that are degenerate with them. Those within 0.3 eV can differ, since a flatter band nearby can outweigh that state.", "The rest of the states lies in shells that aren't named, such as most elements' outer s, or in no orbital, as between the atoms. Most metals' empty p shells aren't projected on, so their neighbours' counts and shares take in part of that weight.", "The empty d shell of Ba is projected on for the shares, and not for the counts.", "The d shell of Ba is wide enough to take in part of the neighbours' states, so its weight in the filled states can be too high.", "These states are calculated without spin–orbit coupling, which would split Ba 5p.", "The remaining notes are on the crystal's structure and ground state.", "The gap in r²SCAN+U may be too narrow, but a U on Mo or W can also open a gap in a crystal that is really a metal.", "r²SCAN+U can choose the wrong magnetic order, or give one to a crystal that really has none."], "caution": "The crystal's structure or ground state is in some doubt; see the notes after the results.", "structure": {"cell": {"a": 4.803, "b": 6.114, "c": 14.131}, "sites": [["Ba", "4a", 0.3481, 0.1476, 0.1608], ["Mo", "4a", 0.0323, 0.1299, 0.411], ["F", "4a", 0.1415, 0.8829, 0.0094], ["F", "4a", -0.1271, 0.8825, 0.4907], ["F", "4a", 0.3167, 0.6312, 0.1705], ["F", "4a", 0.3113, 0.1094, 0.825], ["F", "4a", 0.3088, 0.6203, 0.8287]], "relaxed_in": "r²SCAN+U (U = 2.7 eV on Mo)", "starting_structure": "a guess, made by putting other elements into another crystal's structure, and relaxing or resizing it with learned potentials"}, "values": {"filled_shells": {"Ba 5p": {"electrons_per_atom": 6.0, "centre_eV": -11.51, "lower_mark_eV": -11.7, "upper_mark_eV": -10.7}, "Mo 4d": {"electrons_per_atom": 3.9, "centre_eV": -2.67, "lower_mark_eV": -6.3, "upper_mark_eV": -0.2}, "F 2p": {"electrons_per_atom": 5.7, "centre_eV": -4.4, "lower_mark_eV": -6.0, "upper_mark_eV": -3.2}}, "shares_within_0.3_eV_of_the_valence_band_top_percent": {"Mo 4d": 66, "F 2p": 31, "Ba 5d": 1, "the rest": 2}, "shares_within_0.3_eV_of_the_conduction_band_bottom_percent": {"Mo 4d": 83, "F 2p": 9, "Ba 5d": 4, "the rest": 4}, "shares_of_the_highest_filled_state_percent": {"Mo 4d": 64, "F 2p": 32, "Ba 5d": 1, "the rest": 3}, "shares_of_the_lowest_empty_state_percent": {"Mo 4d": 75, "Ba 5d": 10, "F 2p": 9, "the rest": 7}, "other_spins_edge_below_the_valence_band_top_eV": 3.02, "other_spins_edge_above_the_conduction_band_bottom_eV": 0.04, "top_and_bottom_have_opposite_spins": true}, "ground_state": {"method": "r²SCAN+U", "program": "our DFT code", "energy_above_hull_meV_per_atom": 0, "magnetic_order": "ferromagnetic", "kind_of_order_is_decided_in_this_method": false}, "notes_on_the_results": {"notes": ["The highest energy at which Ba 5p holds most of the states is −11.31 eV, and the next band begins 4.50 eV above that.", "The remaining notes are on the crystal's structure and ground state.", "The crystal's relaxation moved far from the starting structure.", "The magnetic order is undecided, since the lowest states are too close to rank with confidence.", "The gap depends on the order: in r²SCAN+U and on the same k-points, another state, with opposed spins and no net moment, has a gap that is 0.22 eV wider."]}, "run_times": {"this_property": ["Our DFT code, r²SCAN+U single point with density of states, 2 runs (28 atoms, 60 k-points, 432-point k-mesh for the density of states, spin-polarised): 3.1 to 7.8 min each on 16 vCPUs.", "Of these, the runs added for the analysis of the shells (methods run: r²SCAN+U) used 2.1 vCPU-hours.", "Of these, the runs added for the analysis of the band edges (methods run: r²SCAN+U) used 50 vCPU-minutes.", "A calculation may also rest on runs that weren't added for it."]}}